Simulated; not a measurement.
{"formula": "NaSbO2F2", "space_group": "P2_1/c", "property": "electric field gradients and quadrupole couplings", "method": {"name": "r²SCAN", "program": "dft", "known_error": "In our tests on 74 crystals, 83 quadrupole couplings of various elements lay typically 10% from the measured ones, and within 25% four times in five, though small ones can be far off."}, "notes": ["The gradients are for atoms at rest. Vzz is the tensor's principal value of largest size. A coupling is the size of eQVzz/h, for the isotope's tabulated quadrupole moment Q (Stone, IAEA, INDC(NDS)-0833, 2021). A site's number counts its element's sites in the structure's order.", "Spin–orbit coupling is left out, which can move the gradients at and beside Sb. In our tests it moved some heavy elements' by next to nothing, and Bi's in Bi₂Se₃ by over half.", "The remaining notes are on the crystal's structure and ground state.", "The gap in r²SCAN is typically 20 to 30% too narrow, by our tests."], "values": {"sites": {"Na": {"Vzz_1e21_V_per_m2": -0.73, "asymmetry": 0.49, "isotope": "23Na", "quadrupole_coupling_size_MHz": 1.83, "highest_NQR_line_MHz": 0.95}, "Sb": {"Vzz_1e21_V_per_m2": -8.73, "asymmetry": 0.68, "Vzz_axis": "towards a neighbouring O", "isotope": "121Sb", "quadrupole_coupling_size_MHz": 115, "highest_NQR_line_MHz": 32.0}, "O1": {"Vzz_1e21_V_per_m2": 13.6, "asymmetry": 0.5, "isotope": "17O", "quadrupole_coupling_size_MHz": 8.4, "highest_NQR_line_MHz": 2.41}, "O2": {"Vzz_1e21_V_per_m2": 13.0, "asymmetry": 0.61, "isotope": "17O", "quadrupole_coupling_size_MHz": 8.07, "highest_NQR_line_MHz": 2.28}, "F1": {"Vzz_1e21_V_per_m2": 12.0, "asymmetry": 0.09}, "F2": {"Vzz_1e21_V_per_m2": 12.5, "asymmetry": 0.06}}}, "structure": {"cell": {"a": 7.775, "b": 5.433, "c": 7.288, "beta": 100.28}, "sites": [["Na", "4e", 0.1558, 0.2256, 0.3777], ["Sb", "4e", 0.348, 0.7345, 0.203], ["O", "4e", 0.3237, 0.6308, 0.9449], ["O", "4e", 0.438, 0.083, 0.8009], ["F", "4e", 0.1184, 0.5677, 0.1909], ["F", "4e", 0.1966, 0.0172, 0.1146]], "relaxed_in": "r²SCAN", "starting_structure": "a guess, made by putting other elements into another crystal's structure, and relaxing or resizing it with learned potentials"}, "ground_state": {"method": "r²SCAN", "program": "dft", "energy_above_hull_meV_per_atom": 0, "magnetic_order": "none"}, "notes_on_the_results": {"notes": ["By Löwdin's projections, Sb's p orbital along the axis of Vzz holds 0.58 electrons, and the two across it 0.54 each on average. These counts move charge from anions to cations, so they compare only between sites with like neighbours, and to about 0.03 electron. In our tests an imbalance of under 0.2 electron followed the gradient poorly."]}, "run_times": {"this_property": ["r²SCAN single point with electric field gradients (24 atoms, 120 k-points): 10 s on 16 vCPUs (AMD EPYC).", "r²SCAN single point (24 atoms, 120 k-points): 8 s on 16 vCPUs (AMD EPYC).", "Together these used 4.8 vCPU-minutes."]}}